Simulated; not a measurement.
{"formula": "La3InSe2", "space_group": "Immm", "property": "band gap", "method": {"name": "HSE06, without phonons or spin–orbit coupling, but for the values that name the coupling", "program": "dft", "known_error": "In our tests HSE06 closed several narrow gaps, of up to 0.3 eV, and an optical one of 0.75 eV. A zero can also be false where the real crystal has a lower symmetry."}, "notes": ["The calculation keeps the crystal's symmetry, so it could miss a gap that needs orbitals or charges to order, or atoms to pair."], "structure": {"cell": {"a": 4.304, "b": 6.254, "c": 13.584}, "sites": [["La", "2a", 0, 0, 0], ["La", "4i", 0, 0, 0.3231], ["In", "2d", 0.5, 0, 0.5], ["Se", "4j", 0.5, 0, 0.1644]], "relaxed_in": "r²SCAN+rVV10", "starting_structure": "a guess, made by putting other elements into a known structure and scaling its cell"}, "values": {"band_gap_eV": 0.0, "band_gap_with_spin_orbit_eV": 0.0}, "ground_state": {"method": "r²SCAN+rVV10", "program": "dft", "energy_above_hull_meV_per_atom": 51, "band_gap_eV": 0.0, "magnetic_order": "none"}, "notes_on_the_results": {"notes": ["When HSE06 is made self-consistent with spin–orbit coupling, there is still no gap."]}, "run_times": {"this_property": ["HSE06 single point with band energies (6 atoms, 135 k-points, bands at 8 k-points): 18 s on 16 vCPUs (AMD EPYC).", "r²SCAN+SOC single point with band energies (6 atoms, 160 k-points, with a search for the band edges over many further k-points): 22 s on 16 vCPUs (AMD EPYC).", "HSE06+SOC single point with band energies (6 atoms, 135 k-points, bands at 3 k-points): 3.4 min on 16 vCPUs (AMD EPYC).", "r²SCAN single point, 2 runs (6 atoms): 5 s (48 k-points) and 15 s (480 k-points) on 4 vCPUs (AMD EPYC).", "r²SCAN single point with band energies (6 atoms, 243 k-points, bands at 220 k-points): 9 s on 16 vCPUs (AMD EPYC).", "Together these used 69 vCPU-minutes."]}}